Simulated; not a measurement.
{"formula": "Zr2CoNi3Si4", "space_group": "P-4m2", "property": "electric field gradients and quadrupole couplings", "method": {"name": "r²SCAN", "program": "our DFT code", "known_error": "In our tests on 74 crystals, none a known magnet or with a U, 83 quadrupole couplings lay typically 10% from the measured ones, but small ones can be far off, and in four salts with nearly degenerate d orbitals Fe's Mössbauer splittings were mostly 1.6 to 3 times too large."}, "notes": ["The gradients are for atoms at rest. Vzz is the tensor's principal value of largest size. A coupling is the size of eQVzz/h, for the isotope's tabulated quadrupole moment Q (Stone, IAEA, INDC(NDS)-0833, 2021). A site's number counts its element's sites in the structure's order.", "The gradients are those of the magnetic state, whose order, uneven filling of the orbitals or slight distortion can give a site a gradient or an asymmetry that the structure's symmetry forbids. Where it makes a site's atoms differ, the largest is given. An NQR line leaves out the hyperfine field of that order, which would split it.", "The remaining notes are on the crystal's structure and ground state.", "r²SCAN puts the magnetic metals Cr, Fe and Co too low in energy beside many of their compounds, so one that has been made can seem unstable, most of all where that element is among its competing phases.", "r²SCAN can give a metal moments that are too large, or that the real one lacks, and can choose the wrong order."], "caution": "Some of these results are doubtful; see the notes after them.", "values": {"sites": {"Zr": {"Vzz_1e21_V_per_m2": 3.51, "asymmetry": 0.16, "isotope": "91Zr", "quadrupole_coupling_size_MHz": 14.9, "highest_NQR_line_MHz": 4.45}, "Co": {"Vzz_1e21_V_per_m2": -2.35, "asymmetry": 0.0, "Vzz_axis": "along c", "isotope": "59Co", "quadrupole_coupling_size_MHz": 23.9, "highest_NQR_line_MHz": 5.11}, "Ni1": {"Vzz_1e21_V_per_m2": -1.16, "asymmetry": 0.0, "isotope": "61Ni", "quadrupole_coupling_size_MHz": 4.56, "highest_NQR_line_MHz": 2.28}, "Ni2": {"Vzz_1e21_V_per_m2": 2.21, "asymmetry": 0.01, "isotope": "61Ni", "quadrupole_coupling_size_MHz": 8.66, "highest_NQR_line_MHz": 4.33}, "Si1": {"Vzz_1e21_V_per_m2": -2.34, "asymmetry": 0.0}, "Si2": {"Vzz_1e21_V_per_m2": -2.45, "asymmetry": 0.0}, "Si3": {"Vzz_1e21_V_per_m2": 0.36, "asymmetry": 0.22}}}, "structure": {"cell": {"a": 3.812, "c": 9.282}, "sites": [["Zr", "2g", 0, 0.5, 0.2499], ["Co", "1a", 0, 0, 0], ["Ni", "1b", 0.5, 0.5, 0], ["Ni", "2g", 0, 0.5, 0.6269], ["Si", "1c", 0.5, 0.5, 0.5], ["Si", "1d", 0, 0, 0.5], ["Si", "2g", 0, 0.5, 0.8666]], "relaxed_in": "r²SCAN", "starting_structure": "a calculated one from the Alexandria database"}, "ground_state": {"method": "r²SCAN", "program": "our DFT code", "energy_above_hull_meV_per_atom": 6, "magnetic_order": "antiferromagnetic"}, "notes_on_the_results": {"notes": ["By Löwdin's projections, Co's d orbitals hold 7.94 electrons, and dxy + dx²−y² − (dxz + dyz)/2 − dz² is −0.04, with z along the axis of Vzz. These counts move charge from anions to cations, so they compare only between sites with like neighbours, and to about 0.03 electron. A positive imbalance makes Vzz more positive, but uneven p orbitals, which aren't counted, often outweigh it.", "The gradient at Ni1 and Ni2 is less sure than the known error says. In our repeats of gradients over 0.3 × 10²¹ V/m² that passed our other checks, our DFT code's and VASP's sizes differed by over a quarter at 17 of 48 sites of Ni and 12 of 44 of Ir, against 4% of all others.", "At Zr, Ni1, Ni2, Si1, Si2 and Si3, a coarser mesh of k-points may change the gradient by up to a quarter, or by 0.04 × 10²¹ V/m² where it is small."]}, "run_times": {"this_property": ["Our DFT code, r²SCAN single point with electric field gradients, 2 runs (20 atoms, spin-polarised): 46 s (392 k-points) and 51 s (800 k-points) on 16 vCPUs (AMD EPYC).", "Our DFT code, r²SCAN single point (20 atoms, 400 k-points, spin-polarised): 50 s on 16 vCPUs (AMD EPYC).", "Together these used 39 vCPU-minutes."]}}